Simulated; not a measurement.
{"formula": "C30H22Br8Cd2N4O12", "space_group": "P-1", "property": "orbital make-up of the electronic states", "method": {"name": "r²SCAN+rVV10, with Löwdin's projections of the states", "program": "our DFT code", "known_error": "In our tests on 61 crystals, our DFT code and VASP agreed within 0.05 eV on a centre and 1 point on a share nine times in ten, but another choice of orbitals often changes a share by 10 to 60% of itself, and typically moves a centre by 0.1 eV, or by 0.3 for an early metal's d and 0.7 for a metal's p."}, "notes": ["Our DFT code projects the states on free atoms' orbitals, made orthogonal by Löwdin's method, and our own script averages over energy, so counts and shares are approximate.", "A shell's centre is the mean energy of the middle 80% of its filled states, over all its element's atoms, and its marks are the means around their 10% and 90% points. Its count includes its share of the bonds, so a formally empty shell has one too.", "In our tests against measurement (in arXiv:1505.05245 and arXiv:2007.11150), r²SCAN put the d states of Zn and Cd 1.6 to 3.2 eV too high.", "Energies are from the valence-band top, and states are counted down to −12 eV, or −17 for Cd 4d. A shell may have gaps between its marks, so its centre is a mean and needn't be a level. Weight in a distant band can pull a mark far out, and the centre too.", "The shares of the highest filled and the lowest empty state are means over any states that are degenerate with them. Those within 0.3 eV can differ, since a flatter band nearby can outweigh that state.", "The rest of the states lies in shells that aren't named, such as most elements' outer s, or in no orbital, as between the atoms. Most metals' empty p shells aren't projected on, so their neighbours' counts and shares take in part of that weight.", "These states are calculated without spin–orbit coupling, which would split Br 4p.", "The remaining notes are on the crystal's structure and ground state.", "The gap in r²SCAN+rVV10 is typically 20 to 30% too narrow, by our tests."], "caution": "Some of these results are doubtful; see the notes after them.", "structure": {"cell": {"a": 9.302, "b": 8.705, "c": 13.464, "alpha": 71.21, "beta": 87.48, "gamma": 66.91}, "sites": [["N", "2i", 0.1212, 0.0473, 0.3037], ["N", "2i", 0.1155, 0.1235, 0.131], ["H", "2i", 0.0832, 0.8992, 0.7898], ["H", "2i", 0.125, 0.7246, 0.6491], ["H", "2i", 0.189, 0.4375, 0.0192], ["H", "2i", 0.1229, 0.442, 0.1287], ["H", "2i", 0.176, 0.4034, 0.8575], ["H", "2i", 0.2744, 0.6893, 0.4042], ["H", "2i", 0.3146, 0.5975, 0.5433], ["H", "2i", 0.3, 0.2096, 0.9215], ["H", "2i", 0.3565, 0.0169, 0.3368], ["H", "2i", 0.354, 0.1049, 0.121], ["H", "2i", 0.3892, 0.7523, 0.4702], ["Cd", "2i", 0.0143, 0.2094, 0.9617], ["C", "2i", 0.006, 0.537, 0.3905], ["C", "2i", -0.0079, 0.4275, 0.7276], ["C", "2i", 0.0346, 0.0943, 0.2127], ["C", "2i", 0.0634, 0.0208, 0.405], ["C", "2i", 0.0738, 0.8463, 0.5832], ["C", "2i", 0.1413, 0.8637, 0.488], ["C", "2i", 0.133, 0.3848, 0.5682], ["C", "2i", 0.1388, 0.4206, 0.4599], ["C", "2i", 0.2667, 0.0463, 0.2778], ["C", "2i", 0.2618, 0.0939, 0.1707], ["C", "2i", 0.2873, 0.718, 0.4757], ["C", "2i", 0.3112, 0.8769, 0.9582], ["C", "2i", 0.4097, 0.6815, 0.9795], ["C", "2i", 0.4487, 0.6119, 0.8977], ["C", "2i", 0.4635, 0.5679, 0.0823], ["O", "2i", 0.0218, 0.7124, 0.2178], ["O", "2i", 0.0093, 0.5396, 0.7601], ["O", "2i", 0.1621, 0.5055, 0.0677], ["O", "2i", 0.1638, 0.9197, 0.9664], ["O", "2i", 0.222, 0.3206, 0.928], ["O", "2i", 0.3785, 0.979, 0.9346], ["Br", "2i", 0.3259, 0.3179, 0.402], ["Br", "2i", 0.3143, 0.2359, 0.6633], ["Br", "2i", 0.3827, 0.7697, 0.7582], ["Br", "2i", 0.4152, 0.6659, 0.1913]], "relaxed_in": "r²SCAN+rVV10", "starting_structure": "a measured one from the Crystallography Open Database"}, "values": {"filled_shells": {"N 2p": {"electrons_per_atom": 3.5, "centre_eV": -5.0, "lower_mark_eV": -10.3, "upper_mark_eV": -1.4}, "H 1s": {"electrons_per_atom": 0.6, "centre_eV": -6.23, "lower_mark_eV": -9.8, "upper_mark_eV": -3.4}, "Cd 4d": {"electrons_per_atom": 10.0, "centre_eV": -6.55, "lower_mark_eV": -7.5, "upper_mark_eV": -4.9}, "C 2p": {"electrons_per_atom": 2.6, "centre_eV": -5.08, "lower_mark_eV": -9.7, "upper_mark_eV": -0.7}, "O 2p": {"electrons_per_atom": 4.8, "centre_eV": -3.76, "lower_mark_eV": -7.9, "upper_mark_eV": -1.0}, "Br 4p": {"electrons_per_atom": 5.0, "centre_eV": -2.52, "lower_mark_eV": -5.7, "upper_mark_eV": -0.8}}, "shares_within_0.3_eV_of_the_valence_band_top_percent": {"C 2p": 62, "Br 4p": 24, "O 2p": 9, "N 2p": 3, "H 1s": 1, "the rest": 1}, "shares_within_0.3_eV_of_the_conduction_band_bottom_percent": {"C 2p": 37, "Br 4p": 32, "O 2p": 2, "H 1s": 1, "the rest": 28}, "shares_of_the_highest_filled_state_percent": {"C 2p": 50, "Br 4p": 46, "O 2p": 3, "N 2p": 1, "the rest": 1}, "shares_of_the_lowest_empty_state_percent": {"Br 4p": 36, "C 2p": 25, "H 1s": 2, "O 2p": 1, "the rest": 35}}, "ground_state": {"method": "r²SCAN+rVV10", "program": "our DFT code", "energy_above_hull_meV_per_atom": 291, "magnetic_order": "none"}, "notes_on_the_results": {"notes": ["What a shell has below the lowest energy that is counted, as in the 2s bands of N, O and F, is left out, so its count can be short. That limit may run through a band here, so the marks and centres of N 2p may depend on it.", "The remaining notes are on the crystal's structure and ground state.", "The crystal's relaxation moved far from the starting structure.", "Its cell's b ends 7% shorter than in the measured structure from which it began, which is beyond the usual error."]}, "run_times": {"this_property": ["Our DFT code, r²SCAN+rVV10 single point with density of states (78 atoms, 36 k-points, 280-point k-mesh for the density of states): 18 min on 16 vCPUs (AMD EPYC)."]}}